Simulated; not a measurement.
{"formula": "CuInP2Se6", "space_group": "P-31c", "property": "infrared spectrum", "method": {"name": "r²SCAN+rVV10, from the harmonic vibrations at Γ and the Born charges, with the response to a field in r²SCAN", "program": "dft", "known_error": "In our tests of r²SCAN on 200 measured infrared and Raman lines of 41 crystals, half of the frequencies were within 1.6% and nine in ten within 7%, soft ones worst, but no intensity was compared with a measurement."}, "notes": ["By symmetry, the optical modes are 4A1g + 10Eg, seen in Raman spectra alone; 5A2u + 9Eu, seen in infrared spectra alone; and 4A1u + 6A2g, seen in neither.", "Only a few kinds of bond are examined in naming a mode's motion, so it may also stretch others.", "The lines are at their harmonic, transverse frequencies, and a negative one is imaginary. Stability away from Γ wasn't calculated. Intensities are areas, averaged over directions and for a mole of the formula as it's written. A relative one has the largest as 100, and is null where symmetry forbids the line. Brackets give the direction of the field that is absorbed. Only the main shares of the kinetic energy are given.", "The remaining notes are on the crystal's structure and ground state.", "A real form can lie above another if it is made at high pressure or temperature. DFT can also misrank two forms, as r²SCAN puts rutile above anatase, and hcp Co above bcc.", "r²SCAN+rVV10 puts Cu's and Ag's filled d levels too high, so such a compound's gap is typically 0.6 to 1.1 eV too narrow, and can close."], "caution": "Some of these results are doubtful; see the notes after them.", "values": {"infrared_active_lines": 14, "strongest_line_cm-1": null, "as_calculated_for_the_unstable_structure": {"strongest_line_cm-1": 425, "its_intensity_km_per_mol": 1227, "total_intensity_km_per_mol": 2038, "highest_polar_longitudinal_frequency_cm-1": 440, "lines": [{"frequency_cm-1": -25, "symmetry": "A2u (∥ c)", "relative_intensity": 0, "raman_active": false, "kinetic_energy": "Cu 79%", "motion": "stretches Cu–Se"}, {"frequency_cm-1": -22, "symmetry": "A2g", "relative_intensity": null, "raman_active": false, "kinetic_energy": "Cu 85%", "motion": "stretches Cu–Se"}, {"frequency_cm-1": 21, "symmetry": "Eg", "relative_intensity": null, "raman_active": true, "kinetic_energy": "Se 46%, Cu 33%, In 15%"}, {"frequency_cm-1": 34, "symmetry": "Eu (⊥ c)", "relative_intensity": 11, "raman_active": false, "kinetic_energy": "Cu 88%", "motion": "stretches Cu–Se"}, {"frequency_cm-1": 36, "symmetry": "Eg", "relative_intensity": null, "raman_active": true, "kinetic_energy": "Cu 66%, Se 28%", "motion": "stretches Cu–Se"}, {"frequency_cm-1": 42, "symmetry": "A2g", "relative_intensity": null, "raman_active": false, "kinetic_energy": "Se 65%, In 26%", "motion": "shifts P₂Se₆ groups"}, {"frequency_cm-1": 46, "symmetry": "Eu (⊥ c)", "relative_intensity": 4, "raman_active": false, "kinetic_energy": "Se 89%", "motion": "turns P₂Se₆ groups"}, {"frequency_cm-1": 52, "symmetry": "Eg", "relative_intensity": null, "raman_active": true, "kinetic_energy": "Se 90%", "motion": "turns P₂Se₆ groups"}, {"frequency_cm-1": 76, "symmetry": "A2u (∥ c)", "relative_intensity": 1, "raman_active": false, "kinetic_energy": "Se 66%, In 18%", "motion": "turns P₂Se₆ groups"}, {"frequency_cm-1": 81, "symmetry": "A2g", "relative_intensity": null, "raman_active": false, "kinetic_energy": "Se 72%", "motion": "turns P₂Se₆ groups"}, {"frequency_cm-1": 98, "symmetry": "Eu (⊥ c)", "relative_intensity": 13, "raman_active": false, "kinetic_energy": "Se 67%, In 32%", "motion": "bends P₂Se₆ groups"}, {"frequency_cm-1": 100, "symmetry": "Eg", "relative_intensity": null, "raman_active": true, "kinetic_energy": "Se 65%, In 35%", "motion": "bends P₂Se₆ groups"}, {"frequency_cm-1": 111, "symmetry": "Eu (⊥ c)", "relative_intensity": 0, "raman_active": false, "kinetic_energy": "Se 80%, In 15%", "motion": "bends P₂Se₆ groups"}, {"frequency_cm-1": 111, "symmetry": "A1u", "relative_intensity": null, "raman_active": false, "kinetic_energy": "Se 100%", "motion": "bends P₂Se₆ groups"}, {"frequency_cm-1": 111, "symmetry": "A1g", "relative_intensity": null, "raman_active": true, "kinetic_energy": "Se 100%", "motion": "bends P₂Se₆ groups"}, {"frequency_cm-1": 116, "symmetry": "Eg", "relative_intensity": null, "raman_active": true, "kinetic_energy": "Se 78%, In 16%", "motion": "bends P₂Se₆ groups"}, {"frequency_cm-1": 118, "symmetry": "A2g", "relative_intensity": null, "raman_active": false, "kinetic_energy": "Se 45%, P 33%, In 22%", "motion": "bends P₂Se₆ groups"}, {"frequency_cm-1": 121, "symmetry": "A2u (∥ c)", "relative_intensity": 0, "raman_active": false, "kinetic_energy": "Se 47%, P 27%, In 25%"}, {"frequency_cm-1": 127, "symmetry": "Eu (⊥ c)", "relative_intensity": 3, "raman_active": false, "kinetic_energy": "Se 84%", "motion": "bends P₂Se₆ groups"}, {"frequency_cm-1": 128, "symmetry": "Eg", "relative_intensity": null, "raman_active": true, "kinetic_energy": "Se 89%", "motion": "bends P₂Se₆ groups"}, {"frequency_cm-1": 151, "symmetry": "A1u", "relative_intensity": null, "raman_active": false, "kinetic_energy": "Se 99%", "motion": "bends P₂Se₆ groups"}, {"frequency_cm-1": 155, "symmetry": "A1g", "relative_intensity": null, "raman_active": true, "kinetic_energy": "Se 99%", "motion": "bends P₂Se₆ groups"}, {"frequency_cm-1": 160, "symmetry": "Eu (⊥ c)", "relative_intensity": 3, "raman_active": false, "kinetic_energy": "Se 88%", "motion": "bends P₂Se₆ groups"}, {"frequency_cm-1": 162, "symmetry": "Eg", "relative_intensity": null, "raman_active": true, "kinetic_energy": "Se 91%", "motion": "bends P₂Se₆ groups"}, {"frequency_cm-1": 167, "symmetry": "Eu (⊥ c)", "relative_intensity": 26, "raman_active": false, "kinetic_energy": "Se 81%, In 16%", "motion": "bends P₂Se₆ groups"}, {"frequency_cm-1": 171, "symmetry": "Eg", "relative_intensity": null, "raman_active": true, "kinetic_energy": "Se 79%, In 19%", "motion": "bends P₂Se₆ groups"}, {"frequency_cm-1": 188, "symmetry": "A2u (∥ c)", "relative_intensity": 3, "raman_active": false, "kinetic_energy": "Se 67%, In 29%", "motion": "stretches In–Se"}, {"frequency_cm-1": 192, "symmetry": "A2g", "relative_intensity": null, "raman_active": false, "kinetic_energy": "Se 66%, In 31%", "motion": "stretches In–Se"}, {"frequency_cm-1": 216, "symmetry": "A1g", "relative_intensity": null, "raman_active": true, "kinetic_energy": "Se 96%"}, {"frequency_cm-1": 217, "symmetry": "A1u", "relative_intensity": null, "raman_active": false, "kinetic_energy": "Se 96%"}, {"frequency_cm-1": 301, "symmetry": "A2g", "relative_intensity": null, "raman_active": false, "kinetic_energy": "P 54%, Se 43%", "motion": "stretches P–Se symmetrically"}, {"frequency_cm-1": 301, "symmetry": "A2u (∥ c)", "relative_intensity": 1, "raman_active": false, "kinetic_energy": "P 55%, Se 43%", "motion": "stretches P–Se symmetrically"}, {"frequency_cm-1": 425, "symmetry": "Eu (⊥ c)", "relative_intensity": 100, "raman_active": false, "kinetic_energy": "P 81%, Se 19%", "motion": "stretches P–Se antisymmetrically"}, {"frequency_cm-1": 425, "symmetry": "Eg", "relative_intensity": null, "raman_active": true, "kinetic_energy": "P 81%, Se 19%", "motion": "stretches P–Se antisymmetrically"}, {"frequency_cm-1": 437, "symmetry": "Eg", "relative_intensity": null, "raman_active": true, "kinetic_energy": "P 85%", "motion": "stretches P–Se antisymmetrically"}, {"frequency_cm-1": 437, "symmetry": "Eu (⊥ c)", "relative_intensity": 0, "raman_active": false, "kinetic_energy": "P 85%", "motion": "stretches P–Se antisymmetrically"}, {"frequency_cm-1": 455, "symmetry": "A1g", "relative_intensity": null, "raman_active": true, "kinetic_energy": "P 96%"}, {"frequency_cm-1": 457, "symmetry": "A1u", "relative_intensity": null, "raman_active": false, "kinetic_energy": "P 95%"}]}}, "structure": {"cell": {"a": 6.369, "c": 13.322}, "sites": [["Cu", "2c", "1/3", "2/3", 0.25], ["In", "2a", 0, 0, 0.25], ["P", "4f", "1/3", "2/3", 0.6657], ["Se", "12i", 0.0064, 0.3474, 0.1225]], "relaxed_in": "r²SCAN+rVV10", "starting_structure": "a calculated one from the Materials Project"}, "ground_state": {"method": "r²SCAN+rVV10", "program": "dft", "energy_above_hull_meV_per_atom": 13, "magnetic_order": "none"}, "notes_on_the_results": {"notes": ["Those differ slightly, which adds to the error of any difference between the runs, and can by itself fail a check.", "No line or strength counts as a value, since the structure is unstable.", "The Born charges, as means over directions and each element's atoms, are 1.36 for Cu, 3.59 for In, 1.90 for P and −1.46 for Se. A line's dipole needn't follow from the mean Born charges, since their principal values run from 0.80 to 1.64 for Cu, from 2.03 to 4.38 for In, from 0.27 to 2.72 for P and from −2.60 to −0.50 for Se.", "An imaginary frequency means that in r²SCAN+rVV10 the crystal would distort along that vibration. Moving the atoms along the vibration at 25i cm⁻¹ would lower the space group to P31c.", "The remaining notes are on the crystal's structure and ground state.", "The crystal lies 13 meV per atom above another structure of this formula, one from our own calculations in space group P31c."]}, "run_times": {"this_property": ["r²SCAN+rVV10 finite-difference Γ-point phonons with their ground state (20 atoms, 108 k-points): 3.3 min on 16 vCPUs (AMD EPYC).", "r²SCAN DFPT permittivity and Born charges with their ground state (20 atoms, 108 k-points, 256-point k-mesh for the density and further k-points of its own for the field's response): 3.4 min on 16 vCPUs (AMD EPYC).", "r²SCAN+rVV10 finite-difference Γ-point phonons with their ground state (20 atoms, 500 k-points): 24 min on 16 vCPUs (AMD EPYC).", "Together these used 8.2 vCPU-hours."]}}